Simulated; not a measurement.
{"formula": "Li2SiF6", "space_group": "P321", "property": "electronic permittivity and Born charges", "method": {"name": "HSE06 perturbation theory, with the ions held, on the structure from r²SCAN", "program": "dft", "known_error": "In our tests of HSE06 on 19 crystals without moments, the electronic permittivity was typically 2% from the measured one, and at worst 35% too low."}, "notes": ["The indices and the reflectance, at normal incidence, hold well below the gap and above the vibrations, and the polarisability is by Clausius and Mossotti's relation. A single permittivity is a mean over directions, and the single index and the reflectance follow from the mean electronic permittivity. The principal indices are listed lowest first, and the birefringence is their spread.", "Tensors have x along a and y in the plane of a and b, and a Born tensor is that of the atom at its site's listed position, with a row for each direction of the field. An element's sites are numbered in the structure's order.", "The structure's stability wasn't tested in HSE06.", "The remaining notes are on the crystal's structure and ground state.", "The gap of a halide in r²SCAN is typically 25 to 35% too narrow, by our tests."], "structure": {"cell": {"a": 8.164, "c": 4.505}, "sites": [["Li", "3e", 0.3681, 0, 0], ["Li", "3f", 0.7028, 0, 0.5], ["Si", "1a", 0, 0, 0], ["Si", "2d", "1/3", "2/3", 0.5114], ["F", "6g", 0.0943, 0.197, 0.7869], ["F", "6g", 0.1372, 0.5823, 0.7261], ["F", "6g", 0.2261, 0.4697, 0.2972]], "relaxed_in": "r²SCAN", "starting_structure": "a calculated one from the Materials Project"}, "values": {"electronic_permittivity": 1.91, "refractive_index": 1.38, "principal_refractive_indices": [1.376, 1.383, 1.383], "birefringence": 0.007, "reflectance_below_the_gap": 0.026, "electronic_polarisability_Å3_per_formula_unit": 4.8, "electronic_permittivity_tensor": [[1.91, 0, 0], [0, 1.91, 0], [0, 0, 1.89]], "born_charges_e": [{"site": "Li1", "mean": 1.13, "tensor": [[1.11, 0, 0], [0, 1.13, 0], [0, -0.03, 1.14]]}, {"site": "Li2", "mean": 1.09, "tensor": [[1.13, 0, 0], [0, 1.11, -0.01], [0, -0.05, 1.01]]}, {"site": "Si1", "mean": 3.46, "tensor": [[3.46, 0, 0], [0, 3.46, 0], [0, 0, 3.45]]}, {"site": "Si2", "mean": 3.44, "tensor": [[3.48, -0.02, 0], [0.02, 3.48, 0], [0, 0, 3.35]]}, {"site": "F1", "mean": -0.94, "tensor": [[-0.78, 0.02, 0.08], [0.01, -1.12, 0.26], [0.08, 0.27, -0.94]]}, {"site": "F2", "mean": -0.94, "tensor": [[-1.07, -0.14, 0.19], [-0.14, -0.85, 0.18], [0.19, 0.19, -0.92]]}, {"site": "F3", "mean": -0.94, "tensor": [[-0.78, 0.01, -0.09], [-0.01, -1.13, -0.25], [-0.09, -0.26, -0.91]]}]}, "ground_state": {"method": "r²SCAN", "program": "dft", "energy_above_hull_meV_per_atom": 0, "magnetic_order": "none"}, "run_times": {"this_property": ["HSE06 single point (27 atoms, 16 k-points): 16 s on 16 vCPUs (AMD EPYC).", "HSE06 DFPT permittivity and Born charges with their ground state (27 atoms, 16 k-points, further k-points of its own for the field's response): 60 s on 16 vCPUs (Intel Xeon).", "Together these used 20 vCPU-minutes."]}}